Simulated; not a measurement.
{"formula": "CuAu", "space_group": "Imma", "property": "relaxed structure and formation energy", "method": {"name": "r²SCAN", "program": "our DFT code", "known_error": "On alloys and other crystals with few anions or none in our tests, it missed measured formation enthalpies by 0.05 eV per atom and volumes by 1.5% on average. Its competing phases and elements may have used one too. Put on one zero, their energies agreed within 0.13 meV per atom in nine of ten, but about one magnetic run in fifty ended in another state."}, "notes": ["A learned potential took the relaxation's first steps, and DFT finished it. No distortion of lower symmetry was looked for, except any that an order of spins or orbitals brings, so the crystal may be unstable against one.", "The values with spin–orbit coupling rest on a further run, with no atom moved. All the others leave it out. In our tests on six compounds, our DFT code and VASP differed by 0.01 eV per atom on average in the coupling's effect on the formation energy.", "The hull is built from a list of measured and predicted phases of these elements, in the same method. Most of those were relaxed by a learned potential and then loosely by DFT, which in a few left the potential's cell as it was.", "In our tests the cohesive energies of 22 transition metals missed by 0.4 eV per atom on average, and a compound carries its elements' errors in proportion.", "The states at the Fermi level are averaged over about 0.1 eV.", "A label such as Cu1 counts that element's sites, in the structure's order.", "The formation energy is relative to fcc Cu and fcc Au."], "values": {"formation_energy_eV_per_atom": -0.052, "energy_above_hull_meV_per_atom": 0, "cohesive_energy_eV_per_atom": 3.71, "band_gap_eV": 0.0, "states_at_fermi_level_per_eV_per_atom": 0.26, "unenhanced_sommerfeld_coefficient_mJ_per_K2_per_mol_of_atoms": 0.61, "density_g_per_cm3": 14.87, "volume_Å3_per_atom": 14.55, "magnetic_order": "none", "formation_energy_with_spin_orbit_eV_per_atom": -0.066, "band_gap_with_spin_orbit_eV": 0.0, "states_at_fermi_level_with_spin_orbit_per_eV_per_atom": 0.26, "dimensions_of_bonding": 3, "is_polar": false, "nearest_neighbours_Å": {"Cu–Cu": 2.61, "Cu–Au": 2.67}, "neighbours": {"Cu1, Cu2, Cu4 and Cu5": "8 Au at 2.67 to 2.71 Å and 4 Cu at 2.83 to 2.89 Å [cuboctahedron]", "Cu3": "4 Cu (2 at 2.61 and 2 at 2.89 Å) and 8 Au (4 at 2.70, 2 at 2.77 and 2 at 2.83 Å) [cuboctahedron]", "Au1, Au2, Au3 and Au4": "8 Cu at 2.70 to 2.77 Å and 4 Au at 2.81 to 2.83 Å [cuboctahedron]", "Au5": "8 Cu (2 at 2.67, 4 at 2.70 and 2 at 2.83 Å) and 4 Au (2 at 2.79 and 2 at 2.81 Å) [cuboctahedron]"}, "lowest_mixture_of_other_formulas": [{"formula": "Cu2Au3", "space_group": "I4/mmm", "share_of_atoms": 0.714, "formation_energy_eV_per_atom": -0.05, "structure_is_from": "Alexandria"}, {"formula": "Cu3Au", "space_group": "Pm-3m", "share_of_atoms": 0.286, "formation_energy_eV_per_atom": -0.041, "structure_is_from": "the Materials Project"}], "energy_above_that_mixture_meV_per_atom": -5}, "measured": ["The measured temperature of disordering is 683 K (quoted by Ozoliņš et al., arXiv:cond-mat/9710225, 1997).", "Measured on AuCu (tetra-auricupride, P4/mmm): density 15.03 g/cm³.", "Measured on AuCu (phase not stated): formation enthalpy -4.46 kcal/mol, or -0.0967 eV/atom (298.15 K).", "Measured on AuCu (AuCu I, P4/mmm): formation enthalpy -17.9 kJ/mol, or -0.0929 eV/atom (298 K).", "Measured on AuCu (P4/mmm): formation enthalpy -18 kJ/mol, or -0.093 eV/atom (320 K).", "Measured: volume 14.44 Å³/atom (diffraction)."], "structure": {"cell": {"a": 3.62, "b": 4, "c": 40.198}, "sites": [["Cu", "4e", 0, 0.25, 0.0249], ["Cu", "4e", 0, 0.25, 0.1247], ["Cu", "4e", 0, 0.25, 0.2266], ["Cu", "4e", 0, 0.25, 0.8252], ["Cu", "4e", 0, 0.25, 0.9251], ["Au", "4e", 0, 0.25, 0.3255], ["Au", "4e", 0, 0.25, 0.4253], ["Au", "4e", 0, 0.25, 0.5249], ["Au", "4e", 0, 0.25, 0.6246], ["Au", "4e", 0, 0.25, 0.7237]], "relaxed_in": "r²SCAN", "before_relaxation": {"source": "a calculated one from the Materials Project", "space_group": "Imma", "cell": {"a": 3.663, "b": 4.046, "c": 40.504}, "sites": [["Cu", "4e", 0, 0.25, 0.0251], ["Cu", "4e", 0, 0.25, 0.1248], ["Cu", "4e", 0, 0.25, 0.2269], ["Cu", "4e", 0, 0.25, 0.8251], ["Cu", "4e", 0, 0.25, 0.9255], ["Au", "4e", 0, 0.25, 0.3254], ["Au", "4e", 0, 0.25, 0.4252], ["Au", "4e", 0, 0.25, 0.5246], ["Au", "4e", 0, 0.25, 0.6241], ["Au", "4e", 0, 0.25, 0.7233]]}}, "notes_on_the_results": {"notes": ["Another structure of this formula, a measured one (COD 9004223) in space group P4/mmm, lies 3 meV per atom below the crystal, which counts as a tie, and has nearly the same volume.", "The relaxed crystal is itself among the listed phases, one from the Materials Project, and the Materials Project or the COD lists a sample in its space group.", "No lower state came from starting with parallel spins."]}, "run_times": {"relaxation_and_ground_state": ["Our DFT code, r²SCAN single point, 2 runs (20 atoms): 26 s (121 k-points, light settings) and 30 s (49 k-points, spin-polarised) on 4 vCPUs (AMD EPYC).", "Our DFT code, r²SCAN single point, 3 runs (20 atoms): from 18 s (121 k-points, spin-polarised, light settings) to 21 s (320 k-points) on 16 vCPUs (AMD EPYC), summing to 60 s.", "Our DFT code, r²SCAN relaxation, 2 runs (20 atoms, 5 steps): 23 s (192 k-points) and 41 s (320 k-points) on 16 vCPUs (AMD EPYC).", "Our DFT code, r²SCAN single point with band energies (20 atoms, 192 k-points, bands at 177 k-points): 35 s on 16 vCPUs (AMD EPYC).", "Our DFT code, r²SCAN single point with density of states (20 atoms, 81 k-points, 648-point k-mesh for the density of states): 26 s on 16 vCPUs (AMD EPYC).", "Our DFT code, r²SCAN+SOC single point with density of states (20 atoms, 81 k-points, 648-point k-mesh for the density of states): 1.9 min on 16 vCPUs (AMD EPYC).", "Together these used 83 vCPU-minutes."]}}